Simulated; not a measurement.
{"formula": "Ag2TeCl6", "space_group": "R-3", "property": "spin–orbit splittings at the band edges", "method": {"name": "r²SCAN with spin–orbit coupling", "program": "dft", "known_error": "In our tests on 11 semiconductors with no atom heavier than tellurium, r²SCAN's split-off energies were typically 5% under the measured ones (in Carrier and Wei, arXiv:cond-mat/0403409), while its gaps are usually too narrow, and its spin splittings have had only one test against measurement (Sakano et al., arXiv:1205.3005)."}, "notes": ["The bands, and so the gap, were made self-consistent with spin–orbit coupling, with no atom moved.", "The crystal has an inversion, which with time reversal keeps every level twofold, so no band's spins are split.", "Coordinates of k are in the reciprocal axes of the conventional cell.", "The remaining notes are on the crystal's structure and ground state.", "r²SCAN+rVV10 puts Cu's and Ag's filled d levels too high, so such a compound's gap is typically 1 to 2 eV too narrow, and can close.", "With spin–orbit coupling a gap in r²SCAN+rVV10 is usually too narrow, so it needn't be nearer the real one than the gap without."], "caution": "The crystal's structure or ground state is in some doubt; see the notes after the results.", "structure": {"cell": {"a": 6.751, "c": 17.064}, "sites": [["Ag", "6c", 0, 0, 0.3057], ["Te", "3a", 0, 0, 0], ["Cl", "18f", 0.0292, 0.3275, 0.0847]], "relaxed_in": "r²SCAN+rVV10", "starting_structure": "a calculated one, made by putting other elements into a structure from the Materials Project or the Crystallography Open Database and relaxing it with the learned potential PET-OMat"}, "values": {"r²SCAN_gap_without_the_coupling_eV": 2.73, "r²SCAN_gap_with_the_coupling_eV": 2.43, "valence_top_at": "near k = (0.17, 0.22, 0.49)", "conduction_bottom_at": "Γ", "valence_spin_splitting_meV": 0, "valence_spin_splitting_coefficient_α_eV_Å": 0, "conduction_spin_splitting_meV": 0, "conduction_spin_splitting_coefficient_α_eV_Å": 0}, "ground_state": {"method": "r²SCAN+rVV10", "program": "dft", "energy_above_hull_meV_per_atom": 21, "magnetic_order": "none"}, "notes_on_the_results": {"notes": ["Without the coupling, neither edge is a threefold level that lies clear of the other bands, so no split-off energy is given.", "The remaining notes are on the crystal's structure and ground state.", "The crystal's relaxation moved far from the starting structure."]}, "run_times": {"this_property": ["r²SCAN single point, 2 runs (9 atoms): 6 s (50 k-points) and 14 s (6×6×6 k-mesh) on 4 vCPUs.", "r²SCAN single point with band energies (9 atoms, 50 k-points, bands at 42 k-points): 2 s on one H100 GPU.", "r²SCAN single point with band energies, 2 runs (9 atoms, 50 k-points): 5 s (bands at 15 k-points) and 14 s (bands at 45 k-points) on 4 vCPUs (Intel Xeon).", "r²SCAN+SOC single point with band energies (9 atoms, 50 k-points, with a search for the band edges over many further k-points): 6 s on 16 vCPUs (AMD EPYC).", "Together these used 4.2 vCPU-minutes and 2 s of an H100."]}}